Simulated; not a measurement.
{"material": "Re(0001) on Ni₂Si(100) (Co₂Si structure)", "family": "metal films on silicides and a germanide", "design": {"metal": "Re(0001)", "substrate": "Ni2Si(100)"}, "interface": "Re(0001) on Ni₂Si(100) (Co₂Si structure)", "metal_structure": "hcp", "model": "A clean film on a clean face, at 0 K. It is strained to a common cell with at least six of its atoms to a layer, and never to a smaller one or a multiple of that, even where the two lattices match, so it usually meets the face at many different sites. The work of adhesion is the work to part them, or twice the metal's surface energy if that is less. The contact angle follows from it by the Young–Dupré equation.", "method": "r²SCAN+rVV10 with PAW at 450 eV, in the DFT code. The learned potential PET-MAD searched for the face's reconstruction and the film's placing, and DFT relaxed the lowest that it found, with the ceramic's lower half held and the film's outer layers rigid. There is no dipole correction. Each material's crystal and surface energy, and an insulator's band edges, were calculated once beforehand, and aren't among this design's timed runs.", "check_against_measurements": {"summary": "No measurement of wetting was found for these crystals, so the values are unchecked. On insulating oxides and halides, the same method's changes were 0.73 J/m² off, against 0.84 for predicting none.", "properties": {}}, "work_of_adhesion_J_per_m2": 4.37, "work_to_part_J_per_m2": 4.37, "work_to_part_before_sides_relax_J_per_m2": 5.38, "work_to_part_by_PET_MAD_J_per_m2": 3.96, "given_back_as_sides_relax_J_per_m2": {"film": 0.67, "ceramic": 0.33}, "contact_angle_degrees": 69, "metal_surface_energy_J_per_m2": 3.21, "ceramic_surface_energy_mean_of_both_faces_J_per_m2": 2.29, "first_layer_above_highest_ceramic_atom_angstrom": 1.79, "first_layer_to_nearest_ceramic_atom": {"Re–Ni": {"least_angstrom": 2.4, "mean_angstrom": 2.55, "film_atoms": 12, "film_atoms_near_the_least": 11, "near_means_within_angstrom": 0.35}, "Re–Si": {"least_angstrom": 2.54, "mean_angstrom": 2.65, "film_atoms": 12, "film_atoms_near_the_least": 12, "near_means_within_angstrom": 0.35}}, "in_the_top_angstrom_of_a_cell_of_the_bare_face": "2 Ni and 2 Si", "area_angstrom2": 77.5, "film_principal_strains": [0.0281, -0.0423], "angle_as_laid_between_film_shortest_in_plane_bond_and_face_shortest_repeat_degrees": 0.0, "k_mesh": [3, 3, 1], "crystals": ["Ni₂Si is indexed in Pnma, with a = 4.908 Å, b = 3.693 Å, c = 6.997 Å, as DFT relaxed it. It started from the Crystallography Open Database's entry 2310985, which PET-MAD relaxed first."], "structure_relaxed_by_PET_MAD": {"cell_angstrom": [[3.693, 6.997, 0.0], [-7.386, 6.997, 0.0], [0.0, 0.0, 28.503]], "elements": ["Ni", "Ni", "Ni", "Ni", "Ni", "Ni", "Si", "Si", "Si", "Si", "Si", "Si", "Ni", "Ni", "Ni", "Ni", "Ni", "Ni", "Ni", "Ni", "Ni", "Ni", "Ni", "Ni", "Si", "Si", "Si", "Si", "Si", "Si", "Ni", "Ni", "Ni", "Ni", "Ni", "Ni", "Ni", "Ni", "Ni", "Ni", "Ni", "Ni", "Si", "Si", "Si", "Si", "Si", "Si", "Ni", "Ni", "Ni", "Ni", "Ni", "Ni", "Ni", "Ni", "Ni", "Ni", "Ni", "Ni", "Si", "Si", "Si", "Si", "Si", "Si", "Ni", "Ni", "Ni", "Ni", "Ni", "Ni", "Re", "Re", "Re", "Re", "Re", "Re", "Re", "Re", "Re", "Re", "Re", "Re", "Re", "Re", "Re", "Re", "Re", "Re", "Re", "Re", "Re", "Re", "Re", "Re", "Re", "Re", "Re", "Re", "Re", "Re", "Re", "Re", "Re", "Re", "Re", "Re", "Re", "Re", "Re", "Re", "Re", "Re", "Re", "Re", "Re", "Re", "Re", "Re"], "positions_angstrom": [[-2.773, 9.152, 5.5], [0.921, 2.156, 5.5], [0.921, 9.152, 5.5], [-6.466, 6.636, 6.156], [0.921, 6.636, 6.156], [-2.772, 6.636, 6.156], [-2.772, 11.343, 6.143], [0.921, 4.346, 6.143], [-2.772, 4.346, 6.143], [-0.926, 7.923, 6.118], [-4.619, 7.923, 6.118], [-0.926, 0.926, 6.118], [-0.926, 10.128, 6.807], [-4.619, 10.128, 6.807], [-0.926, 3.131, 6.807], [-4.619, 5.539, 7.31], [2.768, 5.539, 7.31], [-0.926, 5.539, 7.31], [-2.772, 8.48, 7.817], [-6.465, 8.48, 7.817], [0.922, 8.48, 7.817], [-2.771, 10.957, 8.434], [0.922, 3.96, 8.434], [-2.771, 3.96, 8.434], [-6.465, 6.26, 8.528], [0.921, 6.26, 8.528], [-2.772, 6.26, 8.528], [-0.924, 9.693, 9.004], [-4.617, 9.693, 9.004], [-0.924, 2.696, 9.004], [-0.925, 7.434, 9.233], [-4.618, 7.434, 9.233], [2.768, 7.434, 9.233], [-4.616, 4.945, 9.813], [-4.616, 11.942, 9.813], [-0.923, 4.945, 9.813], [-2.76, 9.058, 10.292], [0.888, 2.09, 10.293], [0.946, 9.154, 10.377], [-6.516, 6.594, 10.832], [0.932, 6.63, 10.728], [-2.726, 6.556, 10.812], [-2.757, 11.293, 11.029], [0.895, 4.318, 11.06], [-2.733, 4.319, 11.305], [-0.887, 7.84, 11.471], [-4.616, 7.809, 11.482], [2.733, 7.856, 11.522], [-0.883, 10.068, 11.905], [-4.638, 10.071, 11.694], [-0.939, 3.098, 11.989], [-4.611, 5.606, 12.096], [2.597, 5.656, 12.223], [-0.759, 5.675, 12.219], [-2.746, 8.331, 12.713], [-6.438, 8.454, 12.738], [0.868, 8.185, 12.914], [-2.854, 10.719, 13.221], [1.03, 3.922, 13.32], [-2.799, 3.457, 13.936], [-2.77, 13.116, 13.362], [0.973, 6.13, 14.17], [-2.791, 5.895, 13.453], [-1.156, 9.49, 14.21], [-4.655, 9.59, 14.13], [-0.64, 2.591, 14.28], [-1.105, 7.249, 14.233], [-4.59, 7.273, 14.06], [2.906, 7.358, 14.159], [-4.79, 4.841, 14.33], [-4.432, 11.903, 14.474], [-0.901, 4.846, 14.431], [-0.928, 15.385, 16.35], [0.652, 13.051, 15.986], [2.067, 10.674, 16.442], [-3.696, 15.408, 16.407], [-2.244, 13.136, 16.157], [-0.546, 10.711, 16.4], [0.916, 8.362, 15.833], [-4.99, 13.145, 16.456], [-3.296, 10.671, 16.282], [-1.861, 8.381, 16.409], [3.348, 13.127, 16.467], [-2.5, 17.743, 16.143], [-2.328, 16.167, 18.509], [-0.813, 13.799, 18.427], [0.735, 11.509, 18.532], [2.269, 9.117, 18.51], [-3.54, 13.802, 18.546], [-2.043, 11.492, 18.481], [-0.481, 9.135, 18.521], [1.028, 6.84, 18.57], [-4.796, 11.465, 18.455], [0.416, 16.153, 18.547], [1.922, 13.811, 18.54], [3.534, 11.456, 18.523], [-0.925, 15.372, 20.778], [0.614, 13.04, 20.778], [2.153, 10.707, 20.778], [-3.694, 15.372, 20.778], [-2.156, 13.04, 20.778], [-0.617, 10.707, 20.778], [0.922, 8.375, 20.778], [-4.926, 13.04, 20.778], [-3.387, 10.707, 20.778], [-1.848, 8.375, 20.778], [3.384, 13.04, 20.778], [-2.463, 17.704, 20.778], [-2.361, 16.149, 23.002], [-0.822, 13.817, 23.002], [0.717, 11.485, 23.002], [2.256, 9.152, 23.002], [-3.592, 13.817, 23.002], [-2.053, 11.485, 23.002], [-0.514, 9.152, 23.002], [1.025, 6.82, 23.002], [-4.823, 11.485, 23.002], [0.409, 16.149, 23.002], [1.948, 13.817, 23.002], [3.487, 11.485, 23.002]]}, "structure_relaxed_by_DFT": {"cell_angstrom": [[3.693, 6.997, 0.0], [-7.386, 6.997, 0.0], [0.0, 0.0, 28.503]], "elements": ["Ni", "Ni", "Ni", "Ni", "Ni", "Ni", "Si", "Si", "Si", "Si", "Si", "Si", "Ni", "Ni", "Ni", "Ni", "Ni", "Ni", "Ni", "Ni", "Ni", "Ni", "Ni", "Ni", "Si", "Si", "Si", "Si", "Si", "Si", "Ni", "Ni", "Ni", "Ni", "Ni", "Ni", "Ni", "Ni", "Ni", "Ni", "Ni", "Ni", "Si", "Si", "Si", "Si", "Si", "Si", "Ni", "Ni", "Ni", "Ni", "Ni", "Ni", "Ni", "Ni", "Ni", "Ni", "Ni", "Ni", "Si", "Si", "Si", "Si", "Si", "Si", "Ni", "Ni", "Ni", "Ni", "Ni", "Ni", "Re", "Re", "Re", "Re", "Re", "Re", "Re", "Re", "Re", "Re", "Re", "Re", "Re", "Re", "Re", "Re", "Re", "Re", "Re", "Re", "Re", "Re", "Re", "Re", "Re", "Re", "Re", "Re", "Re", "Re", "Re", "Re", "Re", "Re", "Re", "Re", "Re", "Re", "Re", "Re", "Re", "Re", "Re", "Re", "Re", "Re", "Re", "Re"], "positions_angstrom": [[-2.773, 9.152, 5.5], [0.921, 2.156, 5.5], [0.921, 9.152, 5.5], [-6.466, 6.636, 6.156], [0.921, 6.636, 6.156], [-2.772, 6.636, 6.156], [-2.772, 11.343, 6.143], [0.921, 4.346, 6.143], [-2.772, 4.346, 6.143], [-0.926, 7.923, 6.118], [-4.619, 7.923, 6.118], [-0.926, 0.926, 6.118], [-0.926, 10.128, 6.807], [-4.619, 10.128, 6.807], [-0.926, 3.131, 6.807], [-4.619, 5.539, 7.31], [2.768, 5.539, 7.31], [-0.926, 5.539, 7.31], [-2.772, 8.48, 7.817], [-6.465, 8.48, 7.817], [0.922, 8.48, 7.817], [-2.771, 10.957, 8.434], [0.922, 3.96, 8.434], [-2.771, 3.96, 8.434], [-6.465, 6.26, 8.528], [0.921, 6.26, 8.528], [-2.772, 6.26, 8.528], [-0.924, 9.693, 9.004], [-4.617, 9.693, 9.004], [-0.924, 2.696, 9.004], [-0.925, 7.434, 9.233], [-4.618, 7.434, 9.233], [2.768, 7.434, 9.233], [-4.616, 4.945, 9.813], [-4.616, 11.942, 9.813], [-0.923, 4.945, 9.813], [-2.753, 9.119, 10.306], [0.898, 2.152, 10.311], [0.943, 9.182, 10.372], [-6.507, 6.62, 10.8], [0.93, 6.632, 10.724], [-2.726, 6.571, 10.805], [-2.772, 11.336, 11.077], [0.912, 4.354, 11.102], [-2.73, 4.342, 11.313], [-0.894, 7.849, 11.46], [-4.612, 7.862, 11.438], [2.742, 7.866, 11.493], [-0.893, 10.088, 11.854], [-4.624, 10.095, 11.753], [-0.922, 3.096, 11.938], [-4.626, 5.671, 12.078], [2.638, 5.683, 12.212], [-0.763, 5.685, 12.224], [-2.755, 8.377, 12.714], [-6.431, 8.451, 12.735], [0.887, 8.218, 12.857], [-2.808, 10.767, 13.254], [1.003, 3.95, 13.333], [-2.777, 3.533, 13.654], [-2.762, 13.141, 13.404], [0.953, 6.139, 14.131], [-2.778, 5.976, 13.428], [-1.077, 9.536, 14.172], [-4.664, 9.642, 14.173], [-0.678, 2.635, 14.245], [-1.081, 7.306, 14.175], [-4.58, 7.333, 14.032], [2.882, 7.391, 14.138], [-4.698, 4.882, 14.281], [-4.444, 11.924, 14.473], [-0.96, 4.886, 14.469], [-0.989, 15.346, 16.361], [0.636, 13.058, 15.971], [1.975, 10.671, 16.446], [-3.739, 15.445, 16.398], [-2.355, 13.13, 16.047], [-0.683, 10.796, 16.403], [0.886, 8.404, 15.759], [-5.036, 13.164, 16.46], [-3.403, 10.704, 16.36], [-1.929, 8.433, 16.377], [3.311, 13.189, 16.466], [-2.589, 17.768, 16.115], [-2.376, 16.171, 18.477], [-0.852, 13.807, 18.382], [0.701, 11.536, 18.498], [2.226, 9.12, 18.475], [-3.568, 13.797, 18.504], [-2.091, 11.505, 18.458], [-0.511, 9.152, 18.447], [0.997, 6.857, 18.533], [-4.863, 11.476, 18.436], [0.386, 16.15, 18.526], [1.887, 13.818, 18.485], [3.496, 11.472, 18.478], [-0.979, 15.395, 20.759], [0.56, 13.063, 20.759], [2.099, 10.731, 20.759], [-3.749, 15.395, 20.759], [-2.21, 13.063, 20.759], [-0.671, 10.731, 20.759], [0.868, 8.399, 20.759], [-4.98, 13.063, 20.759], [-3.441, 10.731, 20.759], [-1.902, 8.399, 20.759], [3.33, 13.063, 20.759], [-2.518, 17.728, 20.759], [-2.415, 16.173, 22.984], [-0.876, 13.84, 22.984], [0.663, 11.508, 22.984], [2.202, 9.176, 22.984], [-3.646, 13.84, 22.984], [-2.107, 11.508, 22.984], [-0.568, 9.176, 22.984], [0.971, 6.844, 22.984], [-4.877, 11.508, 22.984], [0.355, 16.173, 22.984], [1.894, 13.84, 22.984], [3.433, 11.508, 22.984]]}, "run_times": ["search of a film's placings with PET-MAD (120 atoms): 111 s on 16 vCPUs (AMD EPYC).", "r²SCAN+rVV10 relaxation of a slab, 5 runs (48 to 120 atoms): 52 to 792 s each on 16 vCPUs (AMD EPYC, Intel Xeon)."]}